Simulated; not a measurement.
{"formula": "LaTa3O9", "space_group": "Pnma", "property": "point defect", "of": {"defect": "interstitial H"}, "method": {"name": "HSE06 supercell at one k-point, with the atoms held where r²SCAN left them after a search in PBEsol, and corrected for its size", "program": "VASP 6.6.1, with our DFT code for the band gap and the permittivities, and pydefect 0.10.1 for the correction", "known_error": "Hydrogen's levels were 0.09 eV from measured ones on average in eight semiconductors, though in wide gaps it came out deep where a shallow state is also seen."}, "notes": ["Only its likeliest places were calculated, so a lower one may have been missed. Only the nearest neighbours are listed, so longer bonds may be left out.", "In such a compound of Ta, HSE06's gap may be too wide as well as too narrow, and the levels' depths err with it.", "The remaining notes are on the crystal's structure and ground state.", "In a wide-gap oxide of Ti, V, Nb, Ta, Mo or W, the gap in r²SCAN is typically 0 to 15% below the measured edge of absorption, by our tests."], "caution": "Some of these results are doubtful; see the notes after them.", "values": {"host_band_gap_eV": 4.29, "stable_charges": [1, -1], "transition_levels": [{"charges": "+1/-1", "above_valence_band_eV": 3.67, "below_conduction_band_eV": 0.62}]}, "structure": {"cell": {"a": 6.589, "b": 7.685, "c": 12.528}, "sites": [["La", "4c", 0.0486, 0.25, 0.5231], ["Ta", "4a", 0, 0, 0], ["Ta", "8d", 0.2188, 0.0022, 0.2836], ["O", "4c", 0.1918, 0.25, 0.3186], ["O", "4c", 0.2938, 0.25, 0.7959], ["O", "4c", 0.4364, 0.25, 0.5204], ["O", "8d", 0.0271, 0.0327, 0.1565], ["O", "8d", 0.0899, 0.017, 0.6657], ["O", "8d", 0.2165, 0.5278, 0.4568]], "relaxed_in": "r²SCAN", "starting_structure": "a measured one from the Crystallography Open Database"}, "ground_state": {"method": "r²SCAN", "program": "our DFT code", "energy_above_hull_meV_per_atom": 0, "magnetic_order": "none"}, "notes_on_the_results": {"notes": ["Charges from +1 to −1 were calculated, in a supercell of 104 atoms whose images lie 10.1 Å apart. There, at one mean-value k-point, away from Γ, VASP relaxed eleven defect structures with PBEsol, and then, with r²SCAN, the best at each charge that the defect held. A relaxation stops, often at its first step in the second functional, once it is predicted to gain under 4 meV more in the first or 8 meV in the second, and that gain is counted. One that runs out of steps may have up to 50 meV left. The size correction (after Kumagai and Oba) uses a static permittivity taken as 30 to over 200 by axis. In our DFT code's perturbation theory with r²SCAN a polar vibration is too near zero in frequency to fix the permittivity, and that vibration is taken as real and very soft.", "VASP then ran HSE06 on four of the defect's structures and on the perfect cell, with the atoms held. Those are the states that were stable in r²SCAN or might become so, and the hybrid hasn't tested any other charge. The valence-band top is the perfect cell's highest level, moved by r²SCAN's step from its k-point to the true top, and the gap of 4.3 eV is HSE06's by our DFT code. These values leave out spin–orbit coupling, which narrows the ground state's gap by 0.03 eV.", "As the Fermi level rises through the gap, the defect's charge goes from +1 to −1. (+1/−1) lies 3.67 eV above the valence-band top and 0.62 eV below the conduction-band bottom. It takes more than one electron at once (negative U), and there the charge 0 lies 0.62 eV higher by a hydrogen-like estimate.", "Counting from the valence-band top, the study from r²SCAN's energies, in the same gap, has (+1/−1) at 3.58 eV.", "At a charge of +1, it has 1 O at 0.99 Å. At a charge of −1, it has 1 Ta at 1.80 Å and 1 La at 2.48 Å.", "Another form of this crystal is 4 meV per atom lower, so this one may be unstable to a distortion that this supercell can't hold."]}, "run_times": {"this_property": ["Our DFT code, r²SCAN single point (52 atoms, 18 k-points): 13 s on 16 vCPUs (AMD EPYC).", "Our DFT code, HSE06 single point (52 atoms, 8 k-points): 3.9 min on 16 vCPUs (AMD EPYC).", "Our DFT code, r²SCAN single point with band energies (52 atoms, 32 k-points, bands at 4 k-points): 14 s on 16 vCPUs (AMD EPYC).", "Our DFT code, r²SCAN DFPT Γ-point phonons, permittivity and Born charges with their ground state (52 atoms, 18 k-points, further k-points of its own for the field's response): 5.3 min on 16 vCPUs (AMD EPYC).", "Our DFT code, r²SCAN DFPT Γ-point phonons with their ground state (52 atoms, 72 k-points): 11 min on 16 vCPUs (AMD EPYC).", "pydefect, finite-size charge corrections, 18 runs: 3 to 5 s each on 4 vCPUs (AMD EPYC), summing to 67 s.", "Its runs, timed or not, include those on the perfect crystal, and the semilocal search for the defect's structures."]}}